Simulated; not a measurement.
{"formula": "SmB3O6", "space_group": "C2/c", "property": "large polarons", "method": {"name": "r²SCAN, by Fröhlich's model and Feynman's solution of it, from the band masses, the Born charges and the vibrations at Γ", "program": "our DFT code", "known_error": "In our tests on six simple semiconductors and halides, the electrons' coupling lay within 20% of the value that follows from measurements in five (listed by Devreese, arXiv:cond-mat/0004497) and was half of it in CuCl (whose measured phonon we took from memory), and holes, edges of d or f bands and compounds of Pb, Bi or Po weren't tested; none of those tests used our PAW files with 4f in the core."}, "notes": ["With 4f held in the core, the band edges are those of the other electrons, and the real crystal may have a 4f level between them.", "Masses are in electron masses, at the polar phonons' energy from each band edge, and α is the Fröhlich coupling. The model leaves out short-range forces, which can trap a carrier whatever its α.", "Here k is in the reciprocal vectors of the cell that is given.", "The remaining notes are on the crystal's structure and ground state.", "A real form can lie above another if it is made at high pressure or temperature. DFT can also misrank two forms, as r²SCAN puts rutile above anatase, and hcp Co above bcc.", "Sm is calculated as trivalent, with its 4f electrons held in the core, so their moment and levels are left out. Its PAW file is pslibrary's, regenerated with an added f projector that was set by agreement with VASP.", "Sm's empty 4f level may really lie below the conduction band, and narrow the gap.", "The gap in r²SCAN is usually too narrow, unless a real 4f level lies inside it."], "caution": "The crystal's structure or ground state is in some doubt; see the notes after the results.", "values": {"electron_frohlich_coupling": 5.33, "electron_polaron_binding_meV": 421, "electron_polaron_mass_m_e": null, "hole_frohlich_coupling": 4.64, "hole_polaron_binding_meV": 358, "hole_polaron_mass_m_e": null, "mean_longitudinal_polar_phonon_meV": 72}, "structure": {"cell": {"a": 9.711, "b": 8.047, "c": 6.284, "beta": 126.3}, "sites": [["Sm", "4e", 0, 0.1995, 0.25], ["B", "4e", 0, 0.7796, 0.25], ["B", "8f", 0.2251, 0.4347, 0.0864], ["O", "8f", 0.1051, 0.1104, 0.7092], ["O", "8f", 0.1018, 0.3127, 0.9945], ["O", "8f", 0.2003, 0.4092, 0.503]], "relaxed_in": "r²SCAN", "starting_structure": "a measured one from the Crystallography Open Database"}, "ground_state": {"method": "r²SCAN", "program": "our DFT code", "energy_above_hull_meV_per_atom": 17, "magnetic_order_without_4f_moments": "none"}, "notes_on_the_results": {"notes": ["ε∞ is 3.15 and ε₀ is 8.46, and 1/ε∞ − 1/ε₀, as a mean over directions, is 0.199. The longitudinal polar modes that screen most lie between 30 and 187 meV. One mean stands for them only roughly.", "Electrons, at the zone-boundary point k = (0.5, 0.5, 0): the conductivity mass is 2.5, and α uses ⟨√m⟩² = 3.3. Summed over the polar modes, α is 5.33, and with a mean phonon of 73 meV the length √(ħ/2mω) is 4.0 Å. The polaron is bound by 421 meV, and its mass is 21. With the band's anisotropy, the coupling adds to the polaron's mass, to first order, as α = 7.66 would in a round band. By direction and band, the masses run from about 0.98 to 23 or more, so one mass stands for them only roughly. The polaron's mass counts as no value, since at so strong a coupling it rises steeply with any error in α, and the carrier may trap itself. Many carriers would lie further from the edge than the band was followed, so the conductivity mass and the polaron's mass are rough.", "Holes, at a point near k = (0, 0.76, 0): the conductivity mass is 2.4, and α uses ⟨√m⟩² = 2.5. Summed over the polar modes, α is 4.64, and with a mean phonon of 72 meV the length √(ħ/2mω) is 4.6 Å. The polaron is bound by 358 meV, and its mass is 9.7. With the band's anisotropy, the coupling adds to the polaron's mass, to first order, as α = 5.58 would in a round band. By direction and band, the masses run from about 1.1 to 7.8 or more, so one mass stands for them only roughly. The polaron's mass counts as no value, since at so strong a coupling it rises steeply with any error in α, and the carrier may trap itself.", "Each band within 0.12 eV of an edge is calculated out to 0.4 Å⁻¹ from it, and interpolated smoothly between the calculated directions. The conductivity mass is from the carriers' mean squared speed in those bands, by Boltzmann's weights. Their kT is set to two fifths of the phonons' energy, so that a parabolic band's current would be carried at that energy.", "For the coupling and the range of masses, a band is taken as a parabola in each direction, which understates α and the polaron's mass where it flattens further out. Where it doesn't reach the phonons' energy, the parabola is fitted where it comes nearest to that, and is rough. In the coupling, a split-off band counts by its Boltzmann factor at 300 K, or is left out if it's over 0.04 eV away and flat in some direction. A polaron's mass is the conductivity mass times the factor that Feynman's whole solution gives for the ellipsoid that best fits its band.", "The remaining notes are on the crystal's structure and ground state.", "The crystal lies 17 meV per atom above another structure of this formula, one from the Materials Project in space group Pnma."]}, "run_times": {"this_property": ["Our DFT code, r²SCAN DFPT Γ-point phonons, permittivity and Born charges with their ground state (20 atoms, 45 k-points): 4.6 min on 16 vCPUs (AMD EPYC).", "Our DFT code, r²SCAN single point with band energies, 2 runs (20 atoms, 45 k-points): 13 s (bands at 189 k-points) and 16 s (bands at 197 k-points) on 16 vCPUs (AMD EPYC).", "Our DFT code, r²SCAN single point with band energies (20 atoms, 45 k-points, bands at 1 k-point): 9 s on 4 vCPUs (AMD EPYC).", "Together these used 82 vCPU-minutes."]}}